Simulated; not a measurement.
{"formula": "MgCd4S5", "space_group": "R3m", "property": "surface energy and band edges", "of": {"face": "(0 1 -1 20)", "terminations": ["MgCd4S5, with MgCd4S5 at 2.05 Å beneath it as cut", "MgCd4S5, with MgCd4S5 at 2.05 Å beneath it as cut"]}, "method": {"name": "r²SCAN+rVV10 on a slab, with HSE06 for the band edges that are marked so", "program": "dft", "known_error": "In our tests on ten faces, ionisation energies were on average 0.4 eV off in HSE06 and 0.8 in r²SCAN, and up to 1.1 and 1.7 too low (MgO), and seven faces' affinities 0.3 and 0.4 eV off on average, and up to 0.9 and 1.2; the surface energy is untested."}, "notes": ["The cut breaks 6.7 Cd–S (2.53 to 2.54 Å) and 1.7 Mg–S (2.44 to 2.48 Å) bonds per nm², for the two new faces together.", "The slab's two sides end in the same planes, but their atoms may lie differently, so its energy and stress are their means, and any pair of numbers has one for each.", "The slab is bare and stoichiometric. A learned potential (PET-OMat) chose its cut and starting positions, from which r²SCAN+rVV10 relaxed it, with its middle held. A reconstruction may have been missed.", "The remaining notes are on the crystal's structure and ground state.", "The gap in r²SCAN+rVV10 is typically 20 to 30% too narrow, by our tests."], "values": {"mean_surface_energy_J_per_m2": 0.62, "ionisation_energy_eV": [6.23, 6.22], "electron_affinity_eV": [4.46, 4.44], "ionisation_energy_hse06_eV": [6.59, 6.58], "electron_affinity_hse06_eV": [4.2, 4.19], "mean_tensile_surface_stress_averaged_over_directions_N_per_m": 0.1, "outer_atoms_move_out_from_slab_middle_A": [{"S": {"least": 0.01, "greatest": 0.18}, "Cd": -0.44, "Mg": -0.4}, {"S": {"least": 0.06, "greatest": 0.2}, "Cd": -0.42, "Mg": -0.44}]}, "structure": {"cell": {"a": 4.108, "c": 50.325}, "sites": [["Mg", "3a", 0, 0, 0], ["Cd", "3a", 0, 0, 0.2], ["Cd", "3a", 0, 0, 0.398], ["Cd", "3a", 0, 0, 0.6008], ["Cd", "3a", 0, 0, 0.7991], ["S", "3a", 0, 0, 0.1497], ["S", "3a", 0, 0, 0.3476], ["S", "3a", 0, 0, 0.5506], ["S", "3a", 0, 0, 0.7488], ["S", "3a", 0, 0, 0.9515]], "relaxed_in": "r²SCAN+rVV10", "starting_structure": "a calculated one from the Alexandria database", "slab": {"atoms": 80, "thickness_A": 16.4, "surface_cell": {"a": 4.11, "b": 29.05, "gamma": 90.0}}}, "ground_state": {"method": "r²SCAN+rVV10", "program": "dft", "energy_above_hull_meV_per_atom": 16, "magnetic_order": "none"}, "run_times": {"this_property": ["The learned potential PET-OMat, first guess at the structure, which DFT may not use (10 atoms): 10 s on 4 vCPUs (AMD EPYC).", "The learned potential PET-OMat, screening and relaxations of candidate slabs, 4 runs (at most 128 atoms): from 37 s (1 face) to 3.7 min (14 faces) on 16 vCPUs (Intel Xeon), summing to 7.0 min.", "r²SCAN+rVV10 relaxation in a fixed cell, 4 runs (cell with vacuum): from 33 s (50 atoms, 3 k-points, 4 steps) to 88 s (80 atoms, 4 k-points, 4 steps) on 16 vCPUs (AMD EPYC), summing to 4.0 min.", "r²SCAN+rVV10 single point, 19 runs: from 15 s (20 atoms, 42 k-points) to 13 min (100 atoms, 28 k-points, cell with vacuum) on 16 vCPUs, summing to 46 min.", "r²SCAN+rVV10 single point, 4 runs (10 atoms): from 16 s to 27 s (both of those: 72 k-points) on 4 vCPUs (AMD EPYC), summing to 85 s.", "r²SCAN+rVV10 single point with band energies, 2 runs (80 atoms, cell with vacuum): 4.0 min (6 k-points, bands at 17 k-points) and 4.6 min (5 k-points, bands at 15 k-points) on 16 vCPUs.", "r²SCAN+rVV10 single point with band energies, 2 runs (10 atoms, bands at 1 k-point): 8 s (25 k-points) and 11 s (49 k-points) on 4 vCPUs (AMD EPYC).", "HSE06 single point (10 atoms, 49 k-points): 24 s on 16 vCPUs (AMD EPYC).", "HSE06 single point, 2 runs (50 atoms, cell with vacuum): 13 min (2 k-points) and 31 min (3 k-points) on 16 vCPUs (AMD EPYC).", "Together these used 30 vCPU-hours.", "These runs were for 6 cuts of its faces together."]}}